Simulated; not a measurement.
{"formula": "CuAu5Bi", "space_group": "P4/mmm", "property": "plasma frequency and Fermi velocity", "method": {"name": "r²SCAN", "program": "The DFT code and BoltzTraP2 26.3.1", "known_error": "In our tests on 28 metals, its plasma frequencies missed the measured ones by 13% in the median and were mostly too high, most of all in the magnets Fe and FeSn, at 1.7 and 2.6 times the measured."}, "notes": ["BoltzTraP2 interpolated the bands from 360 irreducible k-points. The sums over the Fermi surface are at 300 K, without spin–orbit coupling. The plasma frequency is Drude's, unscreened. All electrons are taken to have one mean free path λ, which isn't calculated. Correlations that make electrons heavier are left out."], "values": {"plasma_frequency_eV": 6.59, "rms_fermi_velocity_1e5_m_per_s": 9.35, "resistivity_times_mean_free_path_1e-16_ohm_m2": 11.5, "lowest_plasma_frequency_eV": 6.2, "highest_plasma_frequency_eV": 7.31, "resistivity_times_mean_free_path_along_best_axis_1e-16_ohm_m2": 9.5, "resistivity_times_mean_free_path_along_worst_axis_1e-16_ohm_m2": 12.8}, "structure": {"cell": {"a": 3.978, "c": 8.659}, "sites": [["Cu", "1a", 0, 0, 0], ["Au", "1c", 0.5, 0.5, 0], ["Au", "4i", 0, 0.5, 0.2349], ["Bi", "1d", 0.5, 0.5, 0.5]], "relaxed_in": "r²SCAN", "starting_structure": "a calculated one from the Alexandria database"}, "ground_state": {"method": "r²SCAN", "program": "dft", "energy_above_hull_meV_per_atom": 70, "magnetic_order": "none"}, "notes_on_the_results": {"notes": ["The plasma frequency is 6.20 eV in the ab plane and 7.31 along c, with a root mean square of 6.59. On their own k-mesh, these sums have 0.37 states per eV and atom at the Fermi level.", "The resistivity times λ is 12.8 × 10⁻¹⁶ Ω m² in the ab plane and 9.50 along c, with a harmonic mean of 11.5."]}, "run_times": {"this_property": ["r²SCAN single point with band energies, 2 runs (7 atoms, 294 k-points): 15 s (bands at 65 k-points) and 18 s (bands at 147 k-points) on 4 vCPUs (AMD EPYC).", "r²SCAN single point with band energies, 3 runs (7 atoms, 294 k-points): from 9 s (bands at 360 k-points) to 17 s (bands at 320 k-points) on 16 vCPUs (AMD EPYC), summing to 39 s.", "BoltzTraP2, band interpolation and Boltzmann transport, 3 runs (7 atoms): from 9 s (6 bands, 147 irreducible k-points) to 13 s (6 bands, 360 irreducible k-points) on 4 vCPUs (AMD EPYC), summing to 33 s.", "Together these used 15 vCPU-minutes."]}}